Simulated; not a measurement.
{"formula": "C9H10Br2N2O3", "space_group": "P-1", "property": "electric field gradients and quadrupole couplings", "method": {"name": "r²SCAN+rVV10", "program": "dft", "known_error": "In our tests on 74 crystals, 83 quadrupole couplings of various elements lay typically 10% from the measured ones, and within 25% four times in five, though small ones can be far off."}, "notes": ["The gradients are for atoms at rest. Vzz is the tensor's principal value of largest size. A coupling is the size of eQVzz/h, for the isotope's tabulated quadrupole moment Q (Stone, IAEA, INDC(NDS)-0833, 2021). A site's number counts its element's sites in the structure's order.", "Our tests had no ²H, and no ¹⁴N in a molecule. Where water or a CH₃, NH₃ or NH₄ group turns, a measured coupling is an average, and can be far smaller.", "The remaining notes are on the crystal's structure and ground state.", "In a crystal of molecules, the gap in r²SCAN+rVV10 was typically 35 to 45% narrower than by G₀W₀ in our tests."], "structure": {"cell": {"a": 7.628, "b": 9.23, "c": 8.896, "alpha": 105.49, "beta": 106.85, "gamma": 95.17}, "sites": [["C", "2i", 0.0084, 0.1996, 0.3627], ["C", "2i", 0.1714, 0.8707, 0.6261], ["C", "2i", 0.1996, 0.2465, 0.945], ["C", "2i", 0.2586, 0.7615, 0.5208], ["C", "2i", 0.2717, 0.5303, 0.0291], ["C", "2i", 0.3896, 0.65, 0.1604], ["C", "2i", 0.4339, 0.4291, 0.2124], ["C", "2i", 0.4933, 0.5865, 0.2759], ["C", "2i", 0.4961, 0.3125, 0.2874], ["H", "2i", 0.0589, 0.2229, 0.9501], ["H", "2i", 0.1443, 0.9666, 0.5772], ["H", "2i", 0.1911, 0.1476, 0.2552], ["H", "2i", 0.1565, 0.6994, 0.4007], ["H", "2i", 0.192, 0.2461, 0.8206], ["H", "2i", 0.2689, 0.9222, 0.7515], ["H", "2i", 0.2516, 0.5493, 0.5733], ["H", "2i", 0.2753, 0.1595, 0.9778], ["H", "2i", 0.3713, 0.8275, 0.5016], ["H", "2i", 0.403, 0.3528, 0.6062], ["O", "2i", 0.0675, 0.1023, 0.2583], ["O", "2i", 0.0906, 0.3302, 0.4412], ["O", "2i", 0.3974, 0.1836, 0.2491], ["N", "2i", 0.2976, 0.3958, 0.0599], ["N", "2i", 0.3343, 0.6508, 0.5982], ["Br", "2i", 0.1012, 0.543, 0.8387], ["Br", "2i", 0.3952, 0.8573, 0.1806]], "relaxed_in": "r²SCAN+rVV10", "starting_structure": "a measured one from the Crystallography Open Database"}, "values": {"sites": {"C1": {"Vzz_1e21_V_per_m2": 3.99, "asymmetry": 0.79}, "C2": {"Vzz_1e21_V_per_m2": 0.68, "asymmetry": 0.69}, "C3": {"Vzz_1e21_V_per_m2": 3.95, "asymmetry": 0.14}, "C4": {"Vzz_1e21_V_per_m2": 3.1, "asymmetry": 0.49}, "C5": {"Vzz_1e21_V_per_m2": 2.74, "asymmetry": 0.15}, "C6": {"Vzz_1e21_V_per_m2": 2.63, "asymmetry": 0.39}, "C7": {"Vzz_1e21_V_per_m2": 2.18, "asymmetry": 0.41}, "C8": {"Vzz_1e21_V_per_m2": 1.54, "asymmetry": 0.46}, "C9": {"Vzz_1e21_V_per_m2": 3.03, "asymmetry": 0.36}, "H1": {"Vzz_1e21_V_per_m2": 2.71, "asymmetry": 0.07, "isotope": "2H", "quadrupole_coupling_size_MHz": 0.187, "highest_NQR_line_MHz": 0.143}, "H2": {"Vzz_1e21_V_per_m2": 2.75, "asymmetry": 0.04, "isotope": "2H", "quadrupole_coupling_size_MHz": 0.19, "highest_NQR_line_MHz": 0.144}, "H3": {"Vzz_1e21_V_per_m2": 2.52, "asymmetry": 0.12, "isotope": "2H", "quadrupole_coupling_size_MHz": 0.174, "highest_NQR_line_MHz": 0.136}, "H4": {"Vzz_1e21_V_per_m2": 2.74, "asymmetry": 0.08, "isotope": "2H", "quadrupole_coupling_size_MHz": 0.189, "highest_NQR_line_MHz": 0.146}, "H5": {"Vzz_1e21_V_per_m2": 2.76, "asymmetry": 0.08, "isotope": "2H", "quadrupole_coupling_size_MHz": 0.191, "highest_NQR_line_MHz": 0.147}, "H6": {"Vzz_1e21_V_per_m2": 2.73, "asymmetry": 0.03, "isotope": "2H", "quadrupole_coupling_size_MHz": 0.188, "highest_NQR_line_MHz": 0.143}, "H7": {"Vzz_1e21_V_per_m2": 3.42, "asymmetry": 0.19, "isotope": "2H", "quadrupole_coupling_size_MHz": 0.236, "highest_NQR_line_MHz": 0.188}, "H8": {"Vzz_1e21_V_per_m2": 2.8, "asymmetry": 0.09, "isotope": "2H", "quadrupole_coupling_size_MHz": 0.194, "highest_NQR_line_MHz": 0.149}, "H9": {"Vzz_1e21_V_per_m2": 2.72, "asymmetry": 0.07, "isotope": "2H", "quadrupole_coupling_size_MHz": 0.188, "highest_NQR_line_MHz": 0.144}, "H10": {"Vzz_1e21_V_per_m2": 2.89, "asymmetry": 0.08, "isotope": "2H", "quadrupole_coupling_size_MHz": 0.2, "highest_NQR_line_MHz": 0.154}, "O1": {"Vzz_1e21_V_per_m2": 12.5, "asymmetry": 0.17, "isotope": "17O", "quadrupole_coupling_size_MHz": 7.75, "highest_NQR_line_MHz": 2.31}, "O2": {"Vzz_1e21_V_per_m2": -14.8, "asymmetry": 0.12, "isotope": "17O", "quadrupole_coupling_size_MHz": 9.15, "highest_NQR_line_MHz": 2.74}, "O3": {"Vzz_1e21_V_per_m2": -14.1, "asymmetry": 0.61, "isotope": "17O", "quadrupole_coupling_size_MHz": 8.71, "highest_NQR_line_MHz": 2.46}, "N1": {"Vzz_1e21_V_per_m2": -6.3, "asymmetry": 0.04, "isotope": "14N", "quadrupole_coupling_size_MHz": 3.11, "highest_NQR_line_MHz": 2.37}, "N2": {"Vzz_1e21_V_per_m2": -7.63, "asymmetry": 0.25, "isotope": "14N", "quadrupole_coupling_size_MHz": 3.77, "highest_NQR_line_MHz": 3.07}, "Br1": {"Vzz_1e21_V_per_m2": 79.7, "asymmetry": 0.05, "Vzz_axis": "towards a neighbouring C", "isotope": "79Br", "quadrupole_coupling_size_MHz": 595, "highest_NQR_line_MHz": 298}, "Br2": {"Vzz_1e21_V_per_m2": 78.7, "asymmetry": 0.05, "Vzz_axis": "towards a neighbouring C", "isotope": "79Br", "quadrupole_coupling_size_MHz": 588, "highest_NQR_line_MHz": 294}}}, "ground_state": {"method": "r²SCAN+rVV10", "program": "dft", "energy_above_hull_meV_per_atom": 271, "magnetic_order": "none"}, "notes_on_the_results": {"notes": ["By Löwdin's projections, Br1's p orbital along the axis of Vzz holds 1.16 electrons, and the two across it 1.93 each on average; Br2's p orbital along the axis of Vzz holds 1.16 electrons, and the two across it 1.94 each on average. These counts move charge from anions to cations, so they compare only between sites with like neighbours, and to about 0.03 electron. In our tests such counts followed large changes of a gradient, but not always those of about 10%.", "The remaining notes are on the crystal's structure and ground state.", "Its volume ends 6% smaller than in the measured structure from which it began. The calculation leaves out thermal and zero-point expansion."]}, "run_times": {"this_property": ["r²SCAN+rVV10 single point with electric field gradients (52 atoms, 80 k-points): 25 s on 16 vCPUs (AMD EPYC).", "r²SCAN+rVV10 single point (52 atoms, 80 k-points): 31 s on 16 vCPUs (AMD EPYC).", "Together these used 15 vCPU-minutes."]}}